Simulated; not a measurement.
{"material": "amorphous Ga₅₀In₂₇Sn₂₃ oxide", "nominal_atomic_percent": {"Ga": 19.12, "In": 10.33, "O": 61.76, "Sn": 8.8}, "how_its_cells_were_made": "The learned potential PET-MAD-S 1.6 cooled 6 melts of about 102 atoms (starting temperature 3400 to 4200 K) at 76 to 93 K/ps, with its pressure corrected to DFT's, to 45% of their starting temperature, and then to 300 K in a few ps. VASP, in r²SCAN+rVV10 without spin, then relaxed each glass's atoms and volume at 0 K. Springs kept the hot anions from pairing. So fast a quench leaves more disorder than a real glass has, and the composition may really crystallise or unmix.", "cell": "Number 4 of 6. One cell's values scatter about the glass's.", "atoms_in_the_cell": {"Ga": 20, "In": 10, "O": 63, "Sn": 9}, "structure": {"method": "A learned potential's quench, last relaxed in r²SCAN+rVV10 by our DFT code.", "cubic_cell_side_angstrom": 10.748, "positions_angstrom": {"Ga": [[3.09, 9.32, 9.13], [3.17, 0.16, 2.65], [2.7, 2.14, 8.22], [1.48, 2.54, 1.66], [4.23, 1.94, 5.12], [0.75, 4.24, 4.04], [6.22, 1.9, 2.98], [7.95, 8.45, 7.09], [9.41, 2.7, 2.94], [0.29, 7.85, 8.57], [9.22, 3.3, 6.25], [5.52, 7.25, 5.07], [8.32, 10.59, 1.76], [2.56, 6.66, 0.67], [10.44, 8.77, 5.48], [5.87, 5.59, 1.03], [7.9, 0.92, 8.77], [3.11, 9.58, 5.59], [5.88, 10.0, 4.02], [7.49, 2.84, 0.66]], "In": [[1.02, 1.58, 5.15], [5.61, 8.99, 0.78], [7.89, 4.78, 8.98], [0.71, 9.45, 0.89], [8.44, 7.89, 3.3], [10.25, 1.84, 10.37], [2.55, 6.01, 6.52], [5.64, 7.23, 8.6], [8.27, 0.42, 5.42], [0.04, 0.06, 7.75]], "O": [[0.31, 3.54, 5.69], [6.45, 7.19, 0.28], [1.92, 5.34, 10.17], [10.41, 7.58, 4.11], [6.01, 1.04, 9.23], [5.78, 2.87, 4.52], [10.3, 8.29, 10.2], [3.8, 2.94, 9.68], [1.4, 9.28, 8.32], [3.03, 3.24, 4.58], [6.31, 7.69, 6.66], [0.89, 0.78, 0.77], [9.54, 0.17, 9.36], [7.31, 10.04, 7.86], [9.85, 8.54, 7.26], [2.4, 8.38, 10.67], [2.55, 4.17, 7.7], [3.27, 6.8, 2.55], [4.22, 5.78, 0.25], [8.86, 1.6, 1.39], [7.88, 7.24, 8.75], [1.61, 1.17, 7.07], [5.81, 5.12, 8.68], [4.96, 9.01, 9.45], [9.62, 9.4, 2.13], [0.77, 6.32, 7.7], [7.85, 4.5, 5.89], [7.22, 4.61, 0.29], [7.4, 0.44, 3.3], [6.95, 6.54, 4.1], [3.63, 6.69, 8.19], [0.95, 2.69, 9.13], [10.71, 3.45, 0.92], [3.16, 1.83, 1.68], [9.53, 4.22, 7.86], [4.35, 5.83, 5.21], [6.15, 0.12, 5.67], [4.52, 8.77, 4.57], [4.81, 0.73, 3.5], [3.23, 0.48, 9.31], [9.83, 5.5, 10.07], [9.89, 4.64, 3.14], [7.59, 3.35, 2.67], [4.21, 10.37, 1.13], [3.87, 9.53, 7.23], [5.38, 4.84, 2.67], [1.91, 4.31, 2.42], [8.24, 2.59, 9.72], [8.38, 9.0, 5.22], [1.75, 8.34, 5.43], [8.73, 1.58, 7.15], [0.5, 2.22, 3.24], [8.76, 6.73, 1.54], [2.73, 0.4, 4.64], [10.49, 10.63, 5.59], [9.0, 2.2, 4.66], [5.95, 1.95, 1.12], [1.76, 5.76, 4.57], [4.27, 1.7, 6.96], [7.58, 9.7, 0.27], [0.86, 6.9, 1.63], [6.54, 8.84, 2.73], [1.93, 9.45, 2.66]], "Sn": [[8.41, 7.85, 10.63], [3.53, 4.93, 3.51], [5.36, 0.04, 7.6], [3.79, 4.88, 9.21], [1.61, 7.58, 3.47], [4.38, 1.33, 10.73], [10.3, 5.41, 1.28], [0.55, 4.62, 8.79], [6.89, 4.53, 4.21]]}}, "density": {"method": "The volume that VASP's r²SCAN+rVV10 gave after the learned potential's quench.", "known_error": "It was 4% from the measured density (root mean square) in 45 oxide glasses and dense films.", "g_per_cm3": 6.18}, "thermal_conductivity": {"method": "Calculated by the harmonic theory of Allen and Feldman, in r²SCAN+rVV10 without spin, by our plane-wave PAW DFT code. That relaxed the cell's atoms again at its volume, to 0.003 eV/Å, and found its force constants by perturbation theory, at 500 eV and Γ. They were interpolated to 4×4×4 wavevectors, with the long-ranged forces of the Born charges. A mode's diffusivity sums its couplings to the others by the heat flux, and we gave that sum's delta function a Gaussian's standard deviation of 1.1 meV, which is four spacings of the lower half of the modes. The modes have Bose–Einstein statistics, and the structure is frozen at every temperature. Anharmonicity, the long free paths of sound waves, any electrons' heat and a film's interfaces are left out.", "known_error": "It usually reads low, and it failed its check on films. For about 55 bulk oxide glasses at room temperature, it gave a median 0.8 of the measured value, and 0.65 to 1.1 for eight in ten. About a quarter of those were measured as diffusivities, which we multiplied by our own heat capacities. For 19 oxide and nitride films the median was 0.8 too, but that range was 0.5 to 1.6, and it predicted the changes between one laboratory's films no better than assuming none. In–Zn and In–Ga–Zn oxides read 0.45 to 0.75, and no oxide of Hf or Zr could be checked. Other temperatures are nearly unchecked, and the cold values can be much lower still, as Si₃N₄'s was at 100 K.", "at_300_k_w_per_m_k": 0.864, "along_x_y_and_z_at_300_k_w_per_m_k": [0.925, 0.814, 0.854], "by_temperature_w_per_m_k": {"100 K": 0.461, "150 K": 0.622, "200 K": 0.733, "250 K": 0.81, "300 K": 0.864, "400 K": 0.931, "500 K": 0.967, "600 K": 0.989}}, "dielectric_response": {"method": "Perturbation theory in r²SCAN+rVV10 by our DFT code, on a shifted 2×2×2 mesh, with the ions' part from the harmonic modes at Γ. One soft mode can dominate that part in a cell.", "known_error": "These weren't themselves checked against measurements. In 356 oxide cells both constants were a median 2% above those of a method in VASP, whose static constant erred by about 25% against measured oxides. That one was 1.6 to 1.8 times too high for five of nine films with much La or Zr, and only 0.4 to 0.6 of the four highest measured constants, those of Nb₂O₅, SrTa₂O₆, LaLuO₃ and a bismuth borate.", "electronic_dielectric_constant": 4.06, "static_dielectric_constant": 15.2, "mean_born_charges_e": {"Ga": 3.05, "In": 3.29, "O": -2.07, "Sn": 4.03}}, "run_times": ["r²SCAN+rVV10 relaxation, perturbation theory with a field and Allen–Feldman sums in our DFT code (102 atoms): 595 s on 16 vCPUs (AMD EPYC)."]}